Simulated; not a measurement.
{"formula": "Ge2Se3", "space_group": "R-3m", "property": "plasma frequency and Fermi velocity", "method": {"name": "r²SCAN+rVV10", "program": "The DFT code and BoltzTraP2 26.3.1", "known_error": "In our tests on 28 metals, its plasma frequencies missed the measured ones by 13% in the median and were mostly too high, most of all in the magnets Fe and FeSn, at 1.7 and 2.6 times the measured."}, "notes": ["BoltzTraP2 interpolated the bands from 256 irreducible k-points. The sums over the Fermi surface are at 300 K, without spin–orbit coupling. The plasma frequency is Drude's, unscreened. All electrons are taken to have one mean free path λ, which isn't calculated. Correlations that make electrons heavier are left out."], "values": {"plasma_frequency_eV": 3.78, "rms_fermi_velocity_1e5_m_per_s": 5.26, "resistivity_times_mean_free_path_1e-16_ohm_m2": 20.0, "lowest_plasma_frequency_eV": 2.79, "highest_plasma_frequency_eV": 4.19, "resistivity_times_mean_free_path_along_best_axis_1e-16_ohm_m2": 17.4, "resistivity_times_mean_free_path_along_worst_axis_1e-16_ohm_m2": 29.1}, "structure": {"cell": {"a": 3.715, "c": 27.766}, "sites": [["Ge", "6c", 0, 0, 0.3951], ["Se", "3a", 0, 0, 0], ["Se", "6c", 0, 0, 0.2208]], "relaxed_in": "r²SCAN+rVV10", "starting_structure": "a calculated one from the Alexandria database"}, "ground_state": {"method": "r²SCAN+rVV10", "program": "dft", "energy_above_hull_meV_per_atom": 75, "magnetic_order": "none"}, "notes_on_the_results": {"notes": ["The plasma frequency is 4.19 eV in the ab plane and 2.79 along c, with a root mean square of 3.78.", "The resistivity times λ is 17.4 × 10⁻¹⁶ Ω m² in the ab plane and 29.1 along c, with a harmonic mean of 20.0."]}, "run_times": {"this_property": ["r²SCAN+rVV10 single point with band energies, 3 runs (5 atoms, 512 k-points): from 21 s (bands at 320 k-points) to 30 s (bands at 256 k-points) on 4 vCPUs, summing to 81 s.", "BoltzTraP2, band interpolation and Boltzmann transport, 2 runs (5 atoms, 2 bands): 7 s (88 irreducible k-points) and 7 s (256 irreducible k-points) on 4 vCPUs (AMD EPYC).", "Together these used 6.3 vCPU-minutes."]}}